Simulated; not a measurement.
{"formula": "Ba3Zn2Bi2Sb2", "space_group": "C2/m", "property": "Bader charges", "method": {"name": "r²SCAN+rVV10, with Bader's analysis of the density", "program": "our DFT code", "known_error": "In our tests on over 100 crystals, our DFT code's and VASP's mean charges of an element differed by 0.01 e in the median, and by about 0.3 e at most, in perchlorates, where our DFT code's match a calculation with all the electrons."}, "notes": ["Sites are numbered by element in the order of the structure's list, and are given only where an element's atoms differ by 0.05 e or more.", "A Bader charge is not an oxidation state: in a salt it's usually smaller, and in an alloy it also counts how the atoms share the space.", "Our own script averages the atoms' charges, and gives any maximum of the density on a bond between two like atoms of a non-metal or metalloid to those atoms.", "Electrons between the atoms, as in an electride, count as an atom's unless the density has a maximum there.", "The values leave out spin–orbit coupling."], "values": {"mean_charges_e": {"Ba": 1.28, "Zn": 0.14, "Bi": -1.03, "Sb": -1.03}, "charges_of_unlike_sites_e": {"Ba1": 1.24, "Ba2": 1.3}, "mean_basin_volumes_Å3": {"Ba": 29.3, "Zn": 20.0, "Bi": 46.5, "Sb": 42.4}}, "structure": {"cell": {"a": 17.979, "b": 4.838, "c": 7.654, "beta": 113.34}, "sites": [["Ba", "2a", 0, 0, 0], ["Ba", "4i", 0.1411, 0, 0.6015], ["Zn", "4i", 0.3346, 0, 0.0416], ["Bi", "4i", 0.2069, 0, 0.1757], ["Sb", "4i", 0.4932, 0, 0.3096]], "relaxed_in": "r²SCAN+rVV10", "starting_structure": "a calculated one from the Open Quantum Materials Database"}, "ground_state": {"method": "r²SCAN+rVV10", "program": "our DFT code", "energy_above_hull_meV_per_atom": 29, "magnetic_order": "none"}, "run_times": {"this_property": ["Our DFT code, r²SCAN+rVV10 single point with Bader charges (9 atoms, 320 k-points): 21 s on 16 vCPUs (AMD EPYC)."]}}